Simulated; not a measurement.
{"formula": "CuMgVO4", "space_group": "Cmcm", "property": "point defect", "of": {"defect": "Mg on V's site"}, "method": {"name": "HSE06 supercell at one k-point, with the atoms held where r²SCAN left them after a search in PBEsol, and corrected for its size", "program": "VASP 6.6.1, with our DFT code for the band gap and the permittivities, and pydefect 0.10.1 for the correction"}, "notes": ["Charges from +1 to −3 were calculated, in a supercell of 84 atoms whose images lie 9.6 Å apart. There, at one mean-value k-point, away from Γ, VASP relaxed 17 defect structures with PBEsol, and then, with r²SCAN, the best at each charge that the defect held. A relaxation stops, often at its first step in the second functional, once it is predicted to gain under 4 meV more in the first or 8 meV in the second, and that gain is counted. One that runs out of steps may have up to 50 meV left. The size correction (after Kumagai and Oba) uses a static permittivity of 9.6 to 16.5 by axis.", "Only the nearest neighbours are listed, so longer bonds may be left out.", "The remaining notes are on the crystal's structure and ground state.", "r²SCAN binds monovalent Cu in oxides too weakly against divalent Cu and the metal, by about 0.1 eV for each Cu atom in our test against measurement. So it makes Cu₂O unstable against CuO and Cu, though the real one is stable.", "r²SCAN puts Cu's and Ag's filled d levels too high, so such a compound's gap is typically 0.8 to 1.5 eV too narrow, and can close."], "caution": "Some of these results are doubtful; see the notes after them.", "structure": {"cell": {"a": 5.7, "b": 8.624, "c": 6.246}, "sites": [["Cu", "4c", 0, 0.3362, 0.25], ["Mg", "4a", 0, 0, 0], ["V", "4c", 0, 0.6436, 0.25], ["O", "8f", 0, 0.2412, 0.5299], ["O", "8g", 0.2479, 0.0231, 0.25]], "relaxed_in": "r²SCAN", "starting_structure": "a calculated one from the Materials Project"}, "values": {"host_band_gap_eV": 2.64, "stable_charges": null, "transition_levels": [{"charges": "0/-2", "above_valence_band_eV": null, "below_conduction_band_eV": null}, {"charges": "-2/-3", "above_valence_band_eV": 2.59, "below_conduction_band_eV": 0.05}]}, "ground_state": {"method": "r²SCAN", "program": "our DFT code", "energy_above_hull_meV_per_atom": 19, "magnetic_order": "none"}, "notes_on_the_results": {"notes": ["VASP then ran HSE06 on five of the defect's structures and on the perfect cell, with the atoms held. Those are the states that were stable in r²SCAN or might become so, and the hybrid hasn't tested any other charge. The valence-band top is the perfect cell's highest level, moved by r²SCAN's step from its k-point to the true top, and the gap of 2.6 eV is HSE06's by our DFT code.", "A carrier that is widely spread in r²SCAN isn't shown to be localised in the hybrid. In so small a cell its exchange with itself and the size correction then make its level too deep, so that isn't settled. In our tests such acceptors came out 0.15 to 0.35 eV deeper than measured.", "As the Fermi level rises through the gap, the defect's charge seems to go from 0 to −2, then −3. (0/−2) isn't settled, and came out 1.23 eV above the valence-band top and 1.41 eV below the conduction-band bottom. It takes more than one electron at once, but there the charge −1 lies 0.09 eV higher, so near that a negative U isn't shown. (−2/−3) lies 2.59 eV above the valence-band top and 0.05 eV below the conduction-band bottom. No positive state was found to be stable in the gap.", "Counting from the valence-band top, the study from r²SCAN's energies, in the same gap, has (0/−1) at 0.15 eV; (−1/−2) at 1.54 eV; (−2/−3) at 2.25 eV. Not all of that study's levels are settled.", "At a charge of −3, it has 4 O at 1.91 Å, where V had 4 O at 1.70 to 1.77 Å, and 2 Cu atoms have moved 0.8 to 0.9 Å towards the defect's site. At a charge of −2, with one unpaired electron and 62% of the atoms' spin on one Cu, it has 4 O at 1.86 to 2.00 Å, where V had 4 O at 1.70 to 1.77 Å, and lies 0.3 Å off the site, and one Cu atom has moved 1.2 Å towards the defect's site. At a charge of 0, with one unpaired electron and 83% of the atoms' spin on three Cu, it has 4 O at 1.86 to 1.98 Å, where V had 4 O at 1.70 to 1.77 Å, and lies 0.4 Å off the site, and 2 Cu atoms have moved 1.2 Å towards the defect's site.", "At a charge of −3, HSE06 leaves a force of 1.1 eV/Å, net of any in the perfect cell, on an atom, so that state might gain up to some tenths of an eV by relaxing.", "That near the conduction-band bottom, and at so high a charge, (−2/−3) may not lie in the gap at all, given the error of the correction for the cell's size.", "In the study in r²SCAN, the last electron at a charge of −3 is bound hardly more deeply, if at all, than one that traps itself in the perfect crystal, which gains 0.24 eV with its self-interaction avoided. So it may belong or pass to the host, and that charge may not be stable. In such a compound of V, HSE06's gap may be too wide as well as too narrow, and the levels' depths err with it."], "on_the_method": {"known_error": "This sort of defect wasn't checked systematically, but donors' levels deeper than 0.1 eV were 0.3 eV from measured ones on average, and anion vacancies' 0.5 eV."}}, "run_times": {"this_property": ["Our DFT code, r²SCAN single point (14 atoms, 60 k-points): 9 s on 4 vCPUs (AMD EPYC).", "Our DFT code, HSE06 single point with band energies (14 atoms, 180 k-points, bands at 3 k-points): 1.7 min on 16 vCPUs (AMD EPYC).", "Our DFT code, r²SCAN single point with band energies (14 atoms, 180 k-points, bands at 4 k-points): 14 s on 4 vCPUs (AMD EPYC).", "Our DFT code, r²SCAN DFPT Γ-point phonons, permittivity and Born charges with their ground state (14 atoms, 128 k-points, further k-points of its own for the field's response): 36 s on 16 vCPUs (AMD EPYC).", "pydefect, finite-size charge corrections, 28 runs: 2 to 6 s each on 4 vCPUs (AMD EPYC), summing to 77 s.", "Its runs, timed or not, include those on the perfect crystal, and the semilocal search for the defect's structures."]}}